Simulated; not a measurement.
{"material": "amorphous Si₈₇B₁₃ oxynitride with 23% N", "nominal_atomic_percent": {"B": 4.75, "N": 14.59, "O": 48.85, "Si": 31.8}, "how_its_cells_were_made": "The learned potential PET-MAD-S 1.6 cooled 6 melts of about 101 atoms (starting temperature 4400 to 4500 K) at 120 K/ps, with its pressure corrected to DFT's, to 45% of their starting temperature, and then to 300 K in a few ps. VASP, in r²SCAN+rVV10 without spin, then relaxed each glass's atoms and volume at 0 K. Springs kept the hot anions from pairing. So fast a quench leaves more disorder than a real glass has, and the composition may really crystallise or unmix.", "caution": "Some of these results are doubtful; see the notes after them.", "cell": "Number 3 of 6. One cell's values scatter about the glass's.", "atoms_in_the_cell": {"B": 5, "N": 15, "O": 49, "Si": 32}, "structure": {"method": "A learned potential's quench, last relaxed in r²SCAN+rVV10 by our DFT code.", "cubic_cell_side_angstrom": 11.152, "positions_angstrom": {"B": [[8.02, 0.42, 3.69], [2.49, 2.5, 7.99], [0.93, 4.54, 7.79], [3.49, 6.7, 6.96], [8.89, 6.64, 4.81]], "N": [[7.26, 4.27, 10.35], [8.16, 0.11, 2.28], [10.35, 1.38, 1.22], [10.09, 3.95, 10.99], [3.92, 6.87, 5.75], [7.15, 9.28, 9.39], [4.5, 0.49, 2.65], [1.18, 3.15, 8.15], [3.38, 6.82, 8.33], [3.82, 9.49, 4.97], [1.3, 7.6, 4.55], [9.39, 0.84, 4.15], [10.65, 1.19, 6.89], [2.15, 10.17, 3.31], [5.39, 8.54, 7.4]], "O": [[3.0, 1.53, 8.8], [6.99, 10.66, 6.97], [10.05, 3.2, 5.22], [9.53, 3.16, 8.46], [8.23, 2.12, 10.7], [8.08, 1.79, 6.27], [5.95, 6.35, 9.02], [7.78, 8.86, 2.83], [6.18, 8.32, 4.86], [0.04, 1.48, 9.77], [4.74, 8.48, 10.1], [4.87, 5.06, 2.81], [8.11, 8.2, 7.13], [9.51, 7.87, 9.35], [8.72, 9.27, 0.42], [9.7, 7.76, 4.62], [1.43, 0.28, 0.96], [7.61, 6.99, 10.91], [5.44, 1.54, 6.31], [5.33, 5.77, 0.34], [2.2, 6.55, 10.82], [9.85, 9.94, 7.76], [4.38, 3.34, 4.67], [1.22, 8.25, 9.19], [6.92, 0.32, 4.47], [2.47, 5.0, 3.82], [7.79, 6.5, 4.05], [5.1, 11.11, 9.74], [0.44, 4.89, 6.57], [3.19, 0.97, 5.05], [1.1, 5.57, 8.67], [2.67, 10.4, 10.0], [10.81, 10.2, 2.41], [3.41, 2.99, 2.23], [3.61, 1.44, 0.15], [0.03, 10.28, 10.4], [11.07, 5.29, 4.07], [8.17, 3.17, 1.74], [3.49, 7.13, 1.82], [9.19, 5.66, 5.72], [3.22, 2.89, 6.9], [6.23, 9.86, 0.72], [10.78, 7.64, 6.94], [1.04, 6.4, 2.07], [5.92, 7.34, 2.37], [1.53, 8.76, 1.09], [0.18, 9.8, 5.6], [1.21, 10.52, 7.93], [5.73, 2.47, 1.01]], "Si": [[6.94, 9.21, 7.67], [3.61, 11.04, 3.86], [4.84, 8.31, 5.75], [3.74, 4.07, 3.39], [6.57, 5.83, 10.44], [4.88, 6.29, 1.8], [9.51, 2.8, 0.85], [6.83, 0.8, 6.03], [0.15, 0.61, 11.13], [4.32, 1.75, 1.6], [9.59, 8.34, 7.81], [1.26, 6.04, 3.63], [7.09, 3.02, 0.47], [1.92, 6.8, 9.27], [8.29, 8.34, 10.32], [4.9, 7.57, 8.75], [6.9, 7.75, 3.54], [2.04, 7.23, 1.11], [1.27, 9.84, 9.42], [9.84, 0.36, 2.53], [2.37, 8.91, 4.38], [9.57, 1.72, 5.62], [4.06, 2.16, 5.72], [3.59, 0.58, 9.96], [10.46, 4.71, 5.44], [7.66, 9.82, 1.54], [11.06, 10.69, 6.99], [11.04, 8.18, 5.41], [5.78, 9.75, 10.32], [1.22, 10.13, 1.91], [10.91, 2.22, 8.35], [8.87, 3.6, 9.91]]}}, "density": {"method": "The volume that VASP's r²SCAN+rVV10 gave after the learned potential's quench.", "known_error": "It was 4% from the measured density (root mean square) in 45 oxide glasses and dense films.", "g_per_cm3": 2.33}, "thermal_conductivity": {"method": "Calculated by the harmonic theory of Allen and Feldman, in r²SCAN+rVV10 without spin, by our plane-wave PAW DFT code. That relaxed the cell's atoms again at its volume, to 0.003 eV/Å, and found its force constants by perturbation theory, at 500 eV and Γ. They were interpolated to 4×4×4 wavevectors, with the long-ranged forces of the Born charges. A mode's diffusivity sums its couplings to the others by the heat flux, and we gave that sum's delta function a Gaussian's standard deviation of 1.6 meV, which is four spacings of the lower half of the modes. The modes have Bose–Einstein statistics, and the structure is frozen at every temperature. Anharmonicity, the long free paths of sound waves, any electrons' heat and a film's interfaces are left out.", "known_error": "It usually reads low, and it failed its check on films. For about 55 bulk oxide glasses at room temperature, it gave a median 0.8 of the measured value, and 0.65 to 1.1 for eight in ten. About a quarter of those were measured as diffusivities, which we multiplied by our own heat capacities. For 19 oxide and nitride films the median was 0.8 too, but that range was 0.5 to 1.6, and it predicted the changes between one laboratory's films no better than assuming none. In–Zn and In–Ga–Zn oxides read 0.45 to 0.75, and no oxide of Hf or Zr could be checked. Other temperatures are nearly unchecked, and the cold values can be much lower still, as Si₃N₄'s was at 100 K.", "at_300_k_w_per_m_k": 0.938, "along_x_y_and_z_at_300_k_w_per_m_k": [0.887, 0.893, 1.03], "by_temperature_w_per_m_k": {"100 K": 0.437, "150 K": 0.627, "200 K": 0.763, "250 K": 0.862, "300 K": 0.938, "400 K": 1.04, "500 K": 1.11, "600 K": 1.15}}, "dielectric_response": {"method": "Perturbation theory in r²SCAN+rVV10 by our DFT code, on a shifted 2×2×2 mesh, with the ions' part from the harmonic modes at Γ. One soft mode can dominate that part in a cell.", "known_error": "These weren't themselves checked against measurements. In 356 oxide cells both constants were a median 2% above those of a method in VASP, whose static constant erred by about 25% against measured oxides. That one was 1.6 to 1.8 times too high for five of nine films with much La or Zr, and only 0.4 to 0.6 of the four highest measured constants, those of Nb₂O₅, SrTa₂O₆, LaLuO₃ and a bismuth borate.", "electronic_dielectric_constant": 2.49, "static_dielectric_constant": 4.74, "mean_born_charges_e": {"B": 2.03, "N": -1.92, "O": -1.68, "Si": 3.16}}, "notes_on_the_results": {"caution": ["In this cell, as last relaxed in r²SCAN+rVV10 by our DFT code, boron has only two neighbours within 2 Å at 1 of 5 sites. The learned potential's fast quench often leaves such atoms, which a real glass needn't have. In r²SCAN+rVV10, cells with them typically have a harmonic mode at 1,800 to 2,100 cm⁻¹, which cells without them lack."]}, "run_times": ["r²SCAN+rVV10 relaxation, perturbation theory with a field and Allen–Feldman sums in our DFT code (101 atoms): 380 s on 16 vCPUs (AMD EPYC)."]}